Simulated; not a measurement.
{"formula": "MgPd2ZnAl2", "space_group": "P-3m1", "property": "electric field gradients and quadrupole couplings", "method": {"name": "r²SCAN", "program": "our DFT code", "known_error": "In our tests on 74 crystals, 83 quadrupole couplings of various elements lay typically 10% from the measured ones, and within 25% four times in five, though small ones can be far off."}, "notes": ["The gradients are for atoms at rest. Vzz is the tensor's principal value of largest size. A coupling is the size of eQVzz/h, for the isotope's tabulated quadrupole moment Q (Stone, IAEA, INDC(NDS)-0833, 2021).", "The gradient at Pd is what is left of large parts that cancel. In our repeats of gradients over 0.3 × 10²¹ V/m² that passed our other checks, our DFT code's and VASP's sizes differed by over a quarter at 3 of 36 sites of Pd and 12 of 55 of Pt."], "caution": "Some of these results are doubtful; see the notes after them.", "structure": {"cell": {"a": 4.369, "c": 5.394}, "sites": [["Mg", "1a", 0, 0, 0], ["Pd", "2d", "1/3", "2/3", 0.1967], ["Zn", "1b", 0, 0, 0.5], ["Al", "2d", "1/3", "2/3", 0.6832]], "relaxed_in": "r²SCAN", "starting_structure": "a calculated one from the Alexandria database"}, "values": {"sites": {"Mg": {"Vzz_1e21_V_per_m2": 0.37, "asymmetry": 0.0, "isotope": "25Mg", "quadrupole_coupling_size_MHz": 1.77, "highest_NQR_line_MHz": 0.532}, "Pd": {"Vzz_1e21_V_per_m2": 0.18, "asymmetry": 0.0, "isotope": "105Pd", "quadrupole_coupling_size_MHz": 2.87, "highest_NQR_line_MHz": 0.862}, "Zn": {"Vzz_1e21_V_per_m2": -0.51, "asymmetry": 0.0, "isotope": "67Zn", "quadrupole_coupling_size_MHz": 1.5, "highest_NQR_line_MHz": 0.451}, "Al": {"Vzz_1e21_V_per_m2": -0.07, "asymmetry": 0.0, "Vzz_axis": "along c (towards a neighbouring Pd)", "isotope": "27Al", "quadrupole_coupling_size_MHz": 0.233, "highest_NQR_line_MHz": 0.07}}}, "ground_state": {"method": "r²SCAN", "program": "our DFT code", "energy_above_hull_meV_per_atom": 85, "magnetic_order": "none"}, "notes_on_the_results": {"notes": ["At Al, a coarser mesh of k-points changes the gradient by 8%.", "By Löwdin's projections, Al's p orbital along the axis of Vzz holds 0.90 electrons, and the two across it 0.94 each on average. These counts move charge from anions to cations, so they compare only between sites with like neighbours, and to about 0.03 electron. In our tests an imbalance of under 0.2 electron followed the gradient poorly.", "At Mg, Pd and Zn, a coarser mesh of k-points may change the gradient by up to a quarter, or by 0.04 × 10²¹ V/m² where it is small."]}, "run_times": {"this_property": ["Our DFT code, r²SCAN single point with electric field gradients (6 atoms, 4,500 k-points): 7 s on 16 vCPUs (AMD EPYC).", "Our DFT code, r²SCAN single point with electric field gradients (6 atoms, 2,304 k-points): 26 s on 4 vCPUs (Intel Xeon).", "Our DFT code, r²SCAN single point (6 atoms, 972 k-points): 15 s on 4 vCPUs (Intel Xeon).", "Together these used 4.6 vCPU-minutes."]}}